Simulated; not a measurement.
{"formula": "Ca5(PO4)3F", "space_group": "P6_3/m", "property": "relaxed structure and ground state", "method": {"name": "r²SCANh", "program": "dft", "in_general": "The crystal is relaxed with density functional theory in a plane-wave PAW code, using r²SCANh, a hybrid of r²SCAN with a tenth of exact exchange, with spin. DFT starts from a learned potential's guess (PET-MAD or PET-OMat) where that lies near the starting structure, and from the starting structure too where the guess goes far. A few collinear magnetic orders are tried wherever a moment survives, and the relaxation keeps the starting symmetry unless such an order lowers it. All this is at 0 K, for perfectly ordered crystals, without zero-point energy, spin–orbit coupling, a Hubbard U or long-range dispersion forces. Here r²SCAN relaxes each crystal first and searches its magnetic orders. r²SCANh then relaxes it again on a coarser k-mesh, and its energy is corrected to the usual mesh by the change that r²SCAN shows between the two. That leaves an error of about 2 meV per atom in an insulator, and up to 20 in a metal. Where both functionals give a crystal no moments and a gap of over 0.15 eV, and r²SCAN shows that the coarser mesh displaces its structure, that is corrected in the same way."}, "values": {"volume_Å3_per_atom": 12.36, "density_g_per_cm3": 3.23, "formation_energy_eV_per_atom": -3.283, "band_gap_eV": 7.33, "least_direct_gap_eV": 7.37, "magnetic_order": "none"}, "structure": {"cell": {"a": 9.351, "c": 6.857}, "sites": [["Ca", "4f", "1/3", "2/3", 0.001], ["Ca", "6h", 0.0053, 0.2478, 0.25], ["P", "6h", 0.3987, 0.3686, 0.25], ["O", "6h", 0.1572, 0.6725, 0.25], ["O", "6h", 0.5334, 0.1224, 0.25], ["O", "12i", 0.0854, 0.3416, 0.5699], ["F", "2a", 0, 0, 0.25]], "relaxed_in": "r²SCANh", "starting_structure": "a measured one from the Crystallography Open Database", "before_relaxation": {"space_group": "P6_3/m", "cell": {"a": 9.372, "c": 6.883}, "sites": [["Ca", "4f", "1/3", "2/3", 0.0011], ["Ca", "6h", 0.0071, 0.249, 0.25], ["P", "6h", 0.3984, 0.369, 0.25], ["O", "6h", 0.1575, 0.6731, 0.25], ["O", "6h", 0.5335, 0.1211, 0.25], ["O", "12i", 0.084, 0.3411, 0.5708], ["F", "2a", 0, 0, 0.25]]}}, "measured": ["Measured at an unlisted temperature: a = 9.372 Å and c = 6.883 Å (source paper unknown; COD 2104755). The relaxed volume is 0.8% smaller. In the measured cell, the relaxed fractional coordinates put every atom within 0.02 Å of its measured place."], "notes_on_the_results": {"notes": ["Relaxed Ca₅(PO₄)₃F: space group P6_3/m, 42 atoms in the primitive cell, 12.36 Å³ per atom, 3.23 g/cm³", "Neighbours: Ca1 has 9 O (3 at 2.39, 3 at 2.44 and 3 at 2.79 Å). Ca2 has 1 F at 2.29 Å and 6 O at 2.34 to 2.70 Å [distorted CaFO₆ pentagonal bipyramid]. P has 4 O (3 at 1.53 and 1 at 1.54 Å). O1 and O3 have 1 P at 1.53 Å and 3 Ca (2 at 2.34 to 2.47 and 1 at 2.70 to 2.79 Å). O2 has 1 P at 1.54 Å and 3 Ca (1 at 2.36 and 2 at 2.44 Å). F has 3 Ca at 2.29 Å. The shortest Ca–Ca distance is 3.41 Å.", "Formation energy: −3.283 eV per atom, from fcc Ca (space group Fm-3m), black P (space group Cmce; measured enthalpies start from red P or else from white P, which lies higher), O₂ molecules and F₂ molecules.", "Magnetism: no moments.", "r²SCAN had relaxed the crystal to 12.42 Å³ per atom.", "Band gap (r²SCANh): 7.33 eV, indirect, from a point near k = (0.16, 0.16, 0) to Γ. At their nearest, the two edges' k-points lie 0.21 Å⁻¹ apart. The least direct gap is 7.37 eV, at Γ. On this structure r²SCAN's gap is 6.44 eV, and its least direct gap is 6.49 eV. Here k is in the reciprocal axes of the conventional cell."]}, "run_times": {"this_calculation": ["The learned potential PET-MAD, first guess at the structure, which DFT may not use (42 atoms): 18 s on 4 vCPUs (Intel Xeon).", "r²SCAN single point, 3 runs (42 atoms): from 9 s to 11 s (both of those: 96 k-points) on 16 vCPUs (AMD EPYC), summing to 31 s.", "r²SCAN single point (42 atoms, 12 k-points): 9 s on 4 vCPUs (AMD EPYC).", "r²SCAN relaxation (42 atoms, 36 k-points, 5 steps): 12 s on 16 vCPUs (AMD EPYC).", "r²SCANh relaxation (42 atoms, 12 k-points, 5 steps): 77 s on 16 vCPUs (AMD EPYC).", "r²SCAN single point with band energies, 2 runs (42 atoms, 36 k-points): 16 s (bands at 17 k-points) and 17 s (bands at 49 k-points) on 16 vCPUs.", "r²SCANh single point with band energies (42 atoms, 12 k-points, bands at 1 k-point): 18 s on 16 vCPUs (AMD EPYC).", "Together these used 47 vCPU-minutes."]}}